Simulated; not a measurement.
{"formula": "La3YFe4O12", "space_group": "Pm", "property": "orbital make-up of the electronic states", "method": {"name": "r²SCAN+U (U = 2.5 eV on Fe), with Löwdin's projections of the states", "program": "our DFT code", "known_error": "In our tests on eleven compounds of Cr to Ni, VASP's U, which acts on other orbitals than our DFT code's, gave the d states 1 to 9 points more of the valence edge, in one made the lowest empty state another band's, and moved the d states' centre up by up to 0.4 eV and the anion's p down by up to 0.6 in the five where those were compared, while another choice of orbitals often changes a share by 10 to 60% of itself."}, "notes": ["Our DFT code projects the states on free atoms' orbitals, made orthogonal by Löwdin's method, and our own script averages over energy, so counts and shares are approximate.", "A shell's centre is the mean energy of the middle 80% of its filled states, over all its element's atoms, and its marks are the means around their 10% and 90% points. Its count includes its share of the bonds, so a formally empty shell has one too.", "What a shell has below the lowest energy that is counted, as in the 2s bands of N, O and F, is left out, so its count can be short.", "Energies are from the valence-band top, and states are counted down to −12 eV. A shell may have gaps between its marks, so its centre is a mean and needn't be a level. Weight in a distant band can pull a mark far out, and the centre too.", "The U lowers the filled states of the shell that it acts on and raises the empty ones, so these figures depend on its size.", "The shares of the highest filled and the lowest empty state are means over any states that are degenerate with them. Those within 0.3 eV can differ, since a flatter band nearby can outweigh that state.", "The rest of the states lies in shells that aren't named, such as most elements' outer s, or in no orbital, as between the atoms. Most metals' empty p shells aren't projected on, so their neighbours' counts and shares take in part of that weight.", "The d shells of La and Y are wide enough to take in part of the neighbours' states, so their weight in the filled states can be too high.", "The f shell of La is empty in the free atom, so its count is mixed in from other states, and its weight in the filled states depends much on the projection.", "The remaining notes are on the crystal's structure and ground state.", "In our tests on oxides, the gap in r²SCAN with a U missed measured ones by 0.5 eV on average, and was about as often too wide as too narrow.", "r²SCAN+U can choose the wrong magnetic order, or give one to a crystal that really has none."], "structure": {"cell": {"a": 5.491, "b": 7.82, "c": 5.6, "beta": 90.28}, "sites": [["La", "1a", 0, 0, 0], ["La", "1a", 0.482, 0, 0.4927], ["La", "1b", 0.5008, 0.5, 0.5758], ["Y", "1b", 0.9776, 0.5, 0.0934], ["Fe", "2c", 0.4905, 0.2543, 0.0345], ["Fe", "2c", 0.9941, 0.2531, 0.539], ["O", "1a", 0.5683, 0, 0.0482], ["O", "1a", 0.9138, 0, 0.5571], ["O", "1b", 0.0713, 0.5, 0.497], ["O", "1b", 0.3842, 0.5, 0.0163], ["O", "2c", 0.2043, 0.2092, 0.2464], ["O", "2c", 0.2879, 0.21, 0.741], ["O", "2c", 0.7092, 0.2965, 0.3187], ["O", "2c", 0.7917, 0.305, 0.8344]], "relaxed_in": "r²SCAN+U (U = 2.5 eV on Fe)", "starting_structure": "a guess, made by putting other elements into another crystal's structure, and relaxing or resizing it with learned potentials"}, "values": {"filled_shells": {"La 5d": {"electrons_per_atom": 1.2, "centre_eV": -2.99, "lower_mark_eV": -5.2, "upper_mark_eV": -1.4}, "La 4f": {"electrons_per_atom": 0.2, "centre_eV": -2.05, "lower_mark_eV": -4.2, "upper_mark_eV": -0.9}, "Y 4d": {"electrons_per_atom": 1.1, "centre_eV": -2.94, "lower_mark_eV": -5.1, "upper_mark_eV": -1.4}, "Fe 3d": {"electrons_per_atom": 5.7, "centre_eV": -5.48, "lower_mark_eV": -6.5, "upper_mark_eV": -1.5}, "O 2p": {"electrons_per_atom": 5.0, "centre_eV": -2.45, "lower_mark_eV": -5.0, "upper_mark_eV": -0.8}}, "shares_within_0.3_eV_of_the_valence_band_top_percent": {"O 2p": 77, "Fe 3d": 17, "La 5d": 1, "La 4f": 1, "the rest": 4}, "shares_within_0.3_eV_of_the_conduction_band_bottom_percent": {"Fe 3d": 87, "O 2p": 8, "La 5d": 2, "La 4f": 1, "Y 4d": 1, "the rest": 1}, "shares_of_the_highest_filled_state_percent": {"O 2p": 81, "Fe 3d": 15, "the rest": 3}, "shares_of_the_lowest_empty_state_percent": {"Fe 3d": 84, "O 2p": 7, "La 5d": 5, "Y 4d": 2, "La 4f": 1, "the rest": 2}}, "ground_state": {"method": "r²SCAN+U", "program": "our DFT code", "energy_above_hull_meV_per_atom": 12, "magnetic_order": "antiferromagnetic"}, "run_times": {"this_property": ["Our DFT code, r²SCAN+U single point with density of states (20 atoms, 100 k-points, 700-point k-mesh for the density of states, spin-polarised): 5.0 min on 16 vCPUs (AMD EPYC)."]}}